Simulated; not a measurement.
{"formula": "Fe(SCN)2", "space_group": "C2/m", "property": "lattice thermal conductivity", "of": {"temperature_K": 300}, "method": {"name": "harmonic phonons by finite displacements in r²SCAN+rVV10", "program": "The DFT code for the forces and phonopy 4.13 for the interpolation, with our own scripts for the force constants and sums"}, "notes": ["Its magnetic state has less symmetry than its space group, as has any distortion that comes with it, which can split modes, and where it makes two kinds of one named point, the softer is listed.", "Wavevectors q are in the reciprocal axes of the conventional cell.", "The remaining notes are on the crystal's structure and ground state.", "Without a U, the gap in r²SCAN+rVV10 of a compound with moments on an open d shell can be several times too narrow.", "r²SCAN+rVV10 can choose the wrong magnetic order, or give one to a crystal that really has none."], "caution": "Some of these results are doubtful; see the notes after them.", "structure": {"cell": {"a": 10.538, "b": 3.7, "c": 6.096, "beta": 104.9}, "sites": [["Fe", "2a", 0, 0, 0], ["C", "4i", 0.2387, 0, 0.7837], ["N", "4i", 0.1373, 0, 0.8283], ["S", "4i", 0.3826, 0, 0.7266]], "relaxed_in": "r²SCAN+rVV10", "starting_structure": "a measured one from the Crystallography Open Database"}, "values": {"conductivity_W_per_m_K": null}, "ground_state": {"method": "r²SCAN+rVV10", "program": "dft", "energy_above_hull_meV_per_atom": 365, "magnetic_order": "antiferromagnetic"}, "notes_on_the_results": {"notes": ["No conductivity was calculated, since the Boltzmann equation needs every phonon to be real.", "Harmonic force constants are symmetric, but those from this crystal's frozen waves depart from that by up to 2.5 eV/Å², where under 0.01 is usual. So the waves' forces are unsound, perhaps because the electrons didn't keep one state as the atoms moved, and they don't show whether the crystal would distort. None of the spectrum's numbers counts as a value.", "There are imaginary modes at 4 of the 8 wavevectors that were calculated. The lowest calculated mode is 446i cm⁻¹ at q = (1, 0, 1/2). It has 69% of its kinetic energy on S and 22% on N, and moves the atoms mostly along b. S moves furthest.", "The remaining notes are on the crystal's structure and ground state.", "In its magnetic order, a distortion shifts atoms by up to 0.01 Å, which is averaged out in the structure that is given."], "on_the_method": {"known_error": "This calculation's forces are unsound, so the errors that the method had in our tests don't apply to it."}}, "run_times": {"this_property": ["r²SCAN+rVV10 single point, 109 runs (spin-polarised): from 25 s (14 atoms, 288 k-points) to 3.3 min (28 atoms, 144 k-points) on 16 vCPUs, summing to 2.7 h.", "PBEsol+U single point, 4 runs (14 atoms, spin-polarised): from 8 s (24 k-points, light settings) to 20 s (48 k-points) on 4 vCPUs (AMD EPYC), summing to 51 s.", "PBEsol+U search for the lowest filling of the orbitals, 2 runs (14 atoms, 12 k-points, spin-polarised, light settings): 9 to 39 s each on 4 vCPUs (AMD EPYC).", "PBEsol+U relaxation, 2 runs (14 atoms, spin-polarised): 16 s (175 k-points, 2 steps) and 20 s (48 k-points, 10 steps) on 16 vCPUs (AMD EPYC).", "PBEsol+U single point with band energies, 3 runs (14 atoms, 175 k-points, spin-polarised): from 13 s (bands at 15 k-points) to 19 s (bands at 162 k-points) on 16 vCPUs (AMD EPYC), summing to 48 s.", "PBEsol+U DFPT permittivity and Born charges with their ground state (14 atoms, 64 k-points, further k-points of its own for the field's response, spin-polarised): 65 s on 16 vCPUs (AMD EPYC).", "phonopy, phonon spectrum and thermal properties from given force constants (7 atoms): 3 s on 4 vCPUs (AMD EPYC).", "phonopy, phonon density of states from given force constants (7 atoms): 2 s on 4 vCPUs (AMD EPYC).", "Together these used 44 vCPU-hours."]}}